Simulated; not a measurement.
{"formula": "Sc9Te2", "space_group": "Cmc2_1", "property": "Bader charges", "method": {"name": "r²SCAN, with Bader's analysis of the density", "program": "our DFT code", "known_error": "In our tests on over 100 crystals, our DFT code's and VASP's mean charges of an element differed by 0.01 e in the median, and by about 0.3 e at most, in perchlorates, where our DFT code's match a calculation with all the electrons."}, "notes": ["Sites are numbered by element in the order of the structure's list, and are given only where an element's atoms differ by 0.05 e or more.", "A Bader charge is not an oxidation state: in a salt it's usually smaller, and in an alloy it also counts how the atoms share the space.", "Our own script averages the atoms' charges, and gives any maximum of the density on a bond between two like atoms of a non-metal or metalloid to those atoms.", "Electrons between the atoms, as in an electride, count as an atom's unless the density has a maximum there.", "The values leave out spin–orbit coupling."], "caution": "The crystal's structure or ground state is in some doubt; see the notes after the results.", "values": {"mean_charges_e": {"Sc": 0.45, "Te": -1.84}, "charges_of_unlike_sites_e": {"Sc1": 0.82, "Sc2": 0.17, "Sc3": 0.35, "Sc4": 0.19, "Sc5": 1.13, "Sc6": 0.8, "Sc7": -0.11, "Sc8": 0.22, "Sc9": -0.23, "Sc10": 1.13, "Sc11": 0.62, "Sc12": 0.34, "Sc13": 0.29, "Sc14": 0.56}, "mean_basin_volumes_Å3": {"Sc": 20.8, "Te": 37.1}, "electrons_outside_the_atoms_per_formula_unit": 0.36}, "structure": {"cell": {"a": 7.769, "b": 15.61, "c": 17.397}, "sites": [["Sc", "4a", 0, 0.0144, 0], ["Sc", "4a", 0, 0.068, 0.2078], ["Sc", "4a", 0, 0.1368, 0.768], ["Sc", "4a", 0, 0.1825, 0.3692], ["Sc", "4a", 0, 0.2251, 0.5907], ["Sc", "4a", 0, 0.2647, 0.0777], ["Sc", "4a", 0, 0.3254, 0.8626], ["Sc", "4a", 0, 0.3872, 0.3067], ["Sc", "4a", 0, 0.4234, 0.715], ["Sc", "4a", 0, 0.4755, 0.4862], ["Sc", "8b", 0.2176, 0.0117, 0.3446], ["Sc", "8b", 0.2179, 0.2384, 0.2321], ["Sc", "8b", 0.2191, 0.1744, 0.9248], ["Sc", "8b", 0.2189, 0.4259, 0.1514], ["Te", "8b", 0.2469, 0.3802, 0.59], ["Te", "8b", 0.2485, 0.3694, 0.9868]], "relaxed_in": "r²SCAN", "starting_structure": "a calculated one from the Materials Project"}, "ground_state": {"method": "r²SCAN", "program": "our DFT code", "energy_above_hull_meV_per_atom": 1, "magnetic_order": "ferrimagnetic", "kind_of_order_is_decided_in_this_method": false}, "notes_on_the_results": {"notes": ["The density has maxima away from the nuclei, whose 0.36 electrons per formula unit belong to no atom.", "The remaining notes are on the crystal's structure and ground state.", "DFT often gives a metal weak moments that the real one lacks, so this one's may not be real."]}, "run_times": {"this_property": ["Our DFT code, r²SCAN single point with Bader charges (44 atoms, 120 k-points, spin-polarised): 18 min on 16 vCPUs (AMD EPYC)."]}}